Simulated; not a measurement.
{"property": "capture of carriers at a defect's level", "host": "α-Al₂O₃", "formula": "Al2O3", "space_group": "R-3c", "defect": "Ca on a site of Al next to an interstitial H", "symbol": "Ca_Al–H_i", "level": "(+1/0)", "method": "Every value is calculated by DFT, and not measured, in our plane-wave PAW DFT code. Each is under its method's name: the screened hybrid HSE06; DD-r²SCAN, which is r²SCAN with a share of 1/ε∞ = 0.322 of unscreened exact exchange; the middle-range hybrid HISS; or plain r²SCAN, whose gap is too narrow. The cell has 190 sites, on r²SCAN's lattice, with one mean-value k-point and smooth cutoffs centred on 510 eV (HSE06 and HISS) and 540 eV (DD-r²SCAN and r²SCAN). Each charge's start came from a search of many sites, shapes and spins in r²SCAN and HSE06, on an earlier build. HSE06 relaxed those starts. To find two states that a downhill path joins, one charge's structure is then given the other charge and relaxed. Each method relaxed both states at those spins, and followed each along the line through the minima, with closed shells kept unpolarised. Lower electronic states were searched for at both minima's structures, and not at the other points. The points take a looser SCF tolerance than the default, which moved a test's energy by under 0.2 meV. Where the carrier leaves its orbital on the defect, the difference of the two curves is extended as a straight line. Levels have Kumagai and Oba's correction (Phys. Rev. B 89, 195205), and count from that method's own band edges. The ions beyond the cell are added, as a second vibration that a point charge displaces, to the relaxation energies, Huang–Rhys factors, light, barriers and cross-sections. Cross-sections follow Alkauskas, Yan and Van de Walle (Phys. Rev. B 90, 075202), on each method's anharmonic curves. All take HSE06's electron–phonon coupling with the bands within 26 meV of the edge, uncorrected for the cell's charge, and a point charge's Sommerfeld factor at HSE06's harmonic mean mass. That analysis is by our own code. There is no spin–orbit coupling, dispersion term, vibrational entropy or narrowing of the gap by vibrations.", "lab_check": {"result": "This kind missed most of the marks that were set before it was compared with measurements. Only its levels passed. The figures are HSE06's, mostly for Si, Ge and GaN, and no gate oxide or silicon nitride was checked.", "levels": "Passed in HSE06 and DD-r²SCAN, and missed in the other two. 55 of 57 were found, and missed by 0.13 eV on average (10% of the gap), and by up to 0.67. DD-r²SCAN's missed by 0.13, HISS's by 0.18 and r²SCAN's by 0.28. Differences within a host missed by 0.14 eV, which is 90% of their mean size, though those over 0.2 eV had the right sign in 93% of pairs. The only three in oxides (Ga₂O₃ and ZnO) were all about 0.4 eV too shallow (34 to 71% of their depth). HSE06's gaps of GaN and AlN are 8% too narrow, and the other hybrids' 5 to 16% too wide. Oxides' gaps may be further off.", "relaxation_energies": "Missed. 20 were too large by 0.17 eV on average (53% of the measured mean), as an offset and not a factor, and the other hybrids' were larger still. In GaN about 0.07 eV of that comes from how the measured ones are defined. Changes within a host were good to 28%, and those over 0.1 eV had the right sign in 96% of pairs. Ten phonon energies were 37% too low, largely as they leave out the ions beyond the cell.", "light": "Missed. All 16 energies were too low, by 0.45 eV on average (17%; DD-r²SCAN's missed by 12% and HISS's by 11%) and by up to 1.3 in ZnO, though changes over 0.2 eV within a host all had the right sign. Ten widths in GaN were within 11% on average, but their order was unreliable.", "cross_sections": "Missed badly. 30 of 44 got a value. The 16 that release under three times their relaxation energy were off by a median factor of 10, and by up to 10⁵. The other 14 were off by a median factor of about 6,000, and by up to 10¹⁰ or more, nearly all too low, as were all 7 at attractive centres.", "barriers": "Missed. The cross-sections' own had a value for only 11, which missed by 0.02 eV on average, or as much as their size. Of the 16 classical barriers on the curves, 8 were under 0.1 eV, and the rest were 0.12 to 2.3 eV. So a high barrier or a small cross-section here doesn't show that the real capture is slow."}, "known_error": "A random sample, of 69 levels of 25 defects, was repeated in HSE06 in a cell about twice as large, at one k-point. In gaps over 2 eV the levels moved by 0.3% of the gap on average, the relaxation energies by 1.5% of their mean and the barriers by 5% of theirs. In narrower gaps those were 1.3%, 7% and 27%, the last mostly in a few cases. Cross-sections typically moved under twofold, but at worst by over 10⁵ (in Ge). By the later, fuller set of those repeats, about one in nine distances between the minima, and one in seven Huang–Rhys factors, moved by 10% or more. Searching 26 crossings in all coordinates changed their barriers by about 20% of their mean, and lowered 5 by over 0.1 eV. In a small cell, VASP's HSE06 repeated 172 sums of the two relaxation energies to 0.3% of their mean in the wider gaps, and to 0.5% in the narrower. In one more it ended in another electronic state, and was 55% higher. A barrier that rests on an extended curve is rough. Searching 61 defects again, with three times the random moves, found a lower state at 7 of their 183 stable charges (4%).", "definitions": "Q is the mass-weighted distance along the straight line from the higher charge's minimum (x = 0) to the lower's (x = 1). A charge's relaxation energy is its energy at the other's structure above its own minimum. Its phonon energy is from the cell's curvature along Q about that minimum, and its Huang–Rhys factor counts the phonons in its relaxation. A barrier on the curves is the least classical energy at which the two states meet, with the carrier at its band's edge. Tunnelling or a crossing off the line can make a real activation energy far lower, and a repulsive centre's field adds to it. Marcus's is (released − λ)²/4λ, for the mean relaxation energy λ, where the two are within twofold. A capture is inverted if it releases more than the final charge's relaxation energy. Light's energies are vertical ones, between the level and that band's edge. They're given where they lie in the gap and both charges keep the carrier on the defect, and don't show that it glows. A width is at half height, for a Gaussian. It takes one vibration along the line for all those in the cell, and so is narrower than they would give wherever soft and stiff ones both take part. A cross-section is for direct capture by many phonons alone, into one final structure, and is the coefficient over √(3kT/m), with the density-of-states mass. It leaves out capture through excited or hydrogen-like states, other vibrations, Auger capture and light, so a real one can be far larger. The carrier is taken to be in its band, though many oxides trap holes by themselves. A host's atom between the sites, with an empty site beside it, has sometimes just swung aside by about 1 Å, with its bonds whole. A small v is a vacancy.", "notes_with_values_in_HSE06_unless_they_name_another_method": ["Some of these results are doubtful; see the notes after them."], "band_gap_eV": {"HSE06": 8.11, "DD-r²SCAN": 10.15, "HISS": 9.45, "r²SCAN": 7.15}, "level_above_valence_band_eV": {"HSE06": 0.62, "DD-r²SCAN": 1.56, "HISS": 1.02, "r²SCAN": 0.04}, "distance_between_the_minima_u½Å": {"HSE06": 1.69, "DD-r²SCAN": 1.82, "HISS": 1.79, "r²SCAN": 1.25}, "longest_move_of_an_atom_Å": {"HSE06": 0.16, "DD-r²SCAN": 0.18, "HISS": 0.17, "r²SCAN": 0.11}, "part_of_each_relaxation_energy_from_ions_beyond_the_cell_eV": 0.39, "states": [{"charge": 1, "net_spin_μB": 1, "structure_in_HSE06": "One H lies between the sites, with 1 O at 0.98 Å. One Ca lies on a 6-fold site of Al, with 6 O at 2.07 to 2.35 Å. Those two atoms are 3.13 Å apart.", "relaxation_is_a_rough_one_from_an_extended_curve_in": "HSE06 and r²SCAN", "relaxation_energy_eV": {"HSE06": 1.14, "DD-r²SCAN": 1.42, "HISS": 1.39, "r²SCAN": 0.67}, "phonon_energy_meV": {"HSE06": 52, "DD-r²SCAN": 55, "HISS": 56, "r²SCAN": 38}, "Huang_Rhys_factor": {"HSE06": 18.0, "DD-r²SCAN": 23.0, "HISS": 22.0, "r²SCAN": 11.0}}, {"charge": 0, "net_spin_μB": 0, "structure_in_HSE06": "One H lies between the sites, with 1 O at 0.98 Å. One Ca lies on a 6-fold site of Al, with 6 O at 2.06 to 2.36 Å. Those two atoms are 3.14 Å apart.", "relaxation_energy_eV": {"HSE06": 1.68, "DD-r²SCAN": 1.91, "HISS": 1.91, "r²SCAN": 1.08}, "phonon_energy_meV": {"HSE06": 63, "DD-r²SCAN": 63, "HISS": 64, "r²SCAN": 62}, "Huang_Rhys_factor": {"HSE06": 24.0, "DD-r²SCAN": 28.0, "HISS": 27.0, "r²SCAN": 15.0}}], "electron_capture": {"reaction": "Ca_Al–H_i(+1) + e⁻ → Ca_Al–H_i(0)", "centre": "attractive", "energy_released_eV": {"HSE06": 7.5, "DD-r²SCAN": 8.59, "HISS": 8.43, "r²SCAN": 7.11}, "barrier_on_the_curves_eV": {"HSE06": "over 2.5", "DD-r²SCAN": "over 2.5", "HISS": "over 2.5", "r²SCAN": "over 2.5"}, "Marcus's_barrier_eV": {"HSE06": "over 2.5", "DD-r²SCAN": "over 2.5", "HISS": "over 2.5", "r²SCAN": "over 2.5"}, "emitted_light_eV": {"HSE06": 5.81, "DD-r²SCAN": 6.69, "HISS": 6.51, "r²SCAN": 6.02}, "its_width_at_0_K_eV": {"HSE06": 0.86, "DD-r²SCAN": 0.9, "HISS": 0.91, "r²SCAN": 0.77}, "absorbed_light_that_frees_the_carrier_eV": {"DD-r²SCAN": 10.02}, "doubts_on_the_cross_section": "In HSE06 the capture releases over three times its relaxation energy, where one vibration gives far too little, and other routes usually take over. An attractive centre often captures much faster through its hydrogen-like states.", "direct_multiphonon_cross_section_at_300_K_cm²": {"HSE06": "under 1e-24", "DD-r²SCAN": "under 1e-24", "HISS": "under 1e-24", "r²SCAN": "under 1e-24"}, "in_HSE06": {"coupling_eV_per_u½Å": 0.011, "coupling_taken_at": "Ca_Al–H_i(+1)", "Sommerfeld_factor_at_300_K": 10.0}}, "hole_capture": {"reaction": "Ca_Al–H_i(0) + h⁺ → Ca_Al–H_i(+1)", "centre": "neutral", "energy_released_eV": {"HSE06": 0.62, "DD-r²SCAN": 1.56, "HISS": 1.02, "r²SCAN": 0.04}, "barrier_rests_on_an_extended_curve_in": "HSE06, DD-r²SCAN, HISS and r²SCAN", "barrier_on_the_curves_eV": {"HSE06": 0.08, "DD-r²SCAN": 0.01, "HISS": 0.04}, "Marcus's_barrier_eV": {"HSE06": 0.11, "DD-r²SCAN": 0.0, "HISS": 0.06, "r²SCAN": 0.2}, "emitted_light_eV": {"DD-r²SCAN": 0.13}, "absorbed_light_that_frees_the_carrier_eV": {"HSE06": 2.3, "DD-r²SCAN": 3.46, "HISS": 2.93, "r²SCAN": 1.13}, "direct_multiphonon_cross_section_at_300_K_cm²": {"HSE06": 1.8e-16, "DD-r²SCAN": 1.7e-15, "HISS": 4.7e-16, "r²SCAN": 6.6e-18}, "its_range_among_the_hybrids_in_decades": 1.0, "in_HSE06": {"coupling_eV_per_u½Å": 0.014, "coupling_taken_at": "Ca_Al–H_i(+1)", "Sommerfeld_factor_at_300_K": 1.0, "coefficient_at_300_K_cm³_per_s": 1.5e-09, "cross_section_cm²": {"150 K": 2.2e-16, "450 K": 1.9e-16}, "its_activation_energy_near_300_K_eV": 0.0}}, "agreement_between_methods": {"the_level_lies": {"in the gap's lower half": "HSE06, DD-r²SCAN, HISS and r²SCAN"}, "the_lower_barrier_on_the_curves_is": {"the hole's": "HSE06, DD-r²SCAN, HISS and r²SCAN"}, "the_electron's_capture_is": {"inverted": "HSE06, DD-r²SCAN, HISS and r²SCAN"}, "the_hole's_capture_is": {"not inverted": "HSE06, HISS and r²SCAN", "inverted": "DD-r²SCAN"}, "range_of_λ_among_the_hybrids_as_percent_of_its_mean": 16}, "atoms_in_HSE06": {"orbital_that_takes_the_carrier": "By Löwdin's projections at x = 0.5 and one k-point, which can make like atoms differ, it has 42% on O6 (mostly p) and 33% on O11 (mostly p), and 11% on the half of the atoms that is furthest from the defect.", "bonds_and_near_distances_that_change_most_Å_from_+1_to_0": ["O6–O11 2.14 → 2.37", "O11–Al7 1.968 → 1.810", "O11–Al5 2.145 → 2.002", "O10–Al5 1.808 → 1.891", "Al6–O12 1.897 → 1.978", "O6–Al4 1.873 → 1.793", "O6–Ca1 2.149 → 2.075"], "columns": "atom | place at x = 0, in Å from the defect's middle | move to x = 1, in Å | moments at x = 0 and 1, in μB | Bader charges likewise", "nearest_atoms": ["H1 | 0.88 -0.37 -1.24 | 0.03 0.01 0.00 | 0.00 0.00 | 0.62 0.62", "Ca1 | -0.88 0.37 1.24 | -0.03 -0.07 -0.02 | 0.02 0.00 | 1.55 1.54", "O1 | 0.72 0.22 -0.47 | 0.00 -0.01 0.00 | 0.00 0.00 | -1.53 -1.53", "O2 | -0.15 -1.11 -2.49 | -0.01 0.00 -0.01 | 0.00 0.00 | -1.71 -1.71", "O3 | 2.21 0.43 -2.54 | 0.00 0.00 0.00 | 0.00 0.00 | -1.72 -1.72", "O4 | -2.85 0.20 1.86 | -0.03 0.00 0.00 | 0.00 0.00 | -1.67 -1.67", "O5 | 0.18 -1.29 1.89 | 0.02 -0.02 0.01 | 0.00 0.00 | -1.68 -1.68", "Al1 | -1.04 0.36 -1.69 | 0.00 0.00 0.01 | 0.00 0.00 | 2.58 2.58", "Al2 | 1.56 -1.17 0.62 | 0.01 0.00 0.01 | 0.00 0.00 | 2.59 2.58", "O6 | -0.02 2.23 1.87 | -0.02 -0.16 -0.02 | 0.42 0.00 | -1.33 -1.68", "Al3 | 1.53 1.77 -1.26 | -0.01 0.01 0.02 | 0.00 0.00 | 2.59 2.59", "O7 | -1.64 1.68 -0.46 | 0.00 -0.01 0.00 | 0.00 0.00 | -1.69 -1.69", "O8 | -1.69 -0.94 -0.44 | -0.02 -0.02 -0.03 | 0.01 0.00 | -1.68 -1.69", "O9 | 0.76 -2.54 -0.34 | 0.00 0.00 0.00 | 0.00 0.00 | -1.72 -1.72", "O10 | -1.83 1.66 3.95 | 0.00 0.03 0.00 | 0.00 0.00 | -1.73 -1.73", "Al4 | 1.57 1.75 2.73 | -0.06 -0.01 -0.04 | 0.01 0.00 | 2.59 2.59", "Al5 | -0.95 3.08 3.25 | 0.07 0.03 -0.12 | 0.01 0.00 | 2.58 2.59", "O11 | -0.14 4.36 1.73 | -0.05 0.08 0.07 | 0.43 0.00 | -1.34 -1.72", "Al6 | 1.54 4.45 0.93 | -0.08 0.01 0.06 | 0.01 0.00 | 2.59 2.59", "O12 | 2.94 4.44 -0.36 | -0.01 0.01 0.01 | 0.00 0.00 | -1.73 -1.72", "Al7 | -0.94 5.87 2.71 | 0.02 -0.01 -0.06 | 0.01 0.00 | 2.59 2.59"]}, "curves_in_HSE06": {"columns": "x | Q in u½Å | the cell's energy in eV above its own minimum, of Ca_Al–H_i(+1) | of Ca_Al–H_i(0). Brackets mark a point that the curve leaves out, as one charge's electrons are changing their state there or before it, and a dash one that wasn't obtained.", "points": ["-1.57 | -2.66 | 2.610 | 8.360", "-1.17 | -1.97 | 1.408 | 5.951", "-0.78 | -1.31 | 0.609 | 4.013", "-0.40 | -0.67 | 0.154 | 2.489", "0.00 | 0.00 | 0.000 | 1.290", "0.25 | 0.42 | 0.057 | 0.731", "0.50 | 0.85 | 0.214 | 0.328", "0.75 | 1.27 | 0.436 | 0.083", "1.00 | 1.69 | (0.611) | 0.000", "1.33 | 2.24 | (0.765) | 0.145", "1.66 | 2.81 | – | 0.607", "2.00 | 3.38 | – | 1.409", "2.34 | 3.96 | – | 2.612"]}, "host_crystal": {"primitive_cell_Å": ["-4.7596 0.0000 0.0000", "2.3798 -4.1219 0.0000", "-2.3798 1.3740 4.3321"], "supercell_matrix": [[-2, -3, -1], [0, 2, -1], [3, 0, -1]], "nearest_image_Å": 12.7, "means_over_directions_in_r²SCAN": {"optical_permittivity": 3.1, "static_permittivity": 10.1, "mean_longitudinal_optical_phonon_meV": 108}, "masses_of_one_band_and_valley_in_HSE06": {"electron": {"density_of_states": 0.38, "harmonic_mean": 0.38}, "hole": {"density_of_states": 2.1, "harmonic_mean": 0.9}}}, "notes_on_the_results": {"notes_with_values_in_HSE06_unless_they_name_another_method": ["This Ca_Al–H_i(+1) lies 0.09 eV above the lowest that was found at that charge, and so is metastable. The level between the two charges' lowest states is at 0.71 eV from the valence band's edge.", "In HISS the carrier changes its orbital on the defect between the minima. The curves keep to one orbital, so barriers beyond that change are less sure."]}, "run_times": ["HSE06 relaxation and search for lower electronic states in our DFT code, 4 runs (191 atoms): 23 to 43 s each on one H100.", "HSE06 in our DFT code: both charges' relaxations, the points of both curves, and the searches for lower electronic states (191 atoms): 161 s on one H100.", "HSE06 relaxation of the perfect supercell, and band edges in the primitive cell, in our DFT code (190 atoms): 22 s on one H200.", "HSE06 electron–phonon couplings with the band edges in our DFT code (191 atoms): 78 s on one H100.", "DD-r²SCAN in our DFT code: both charges' relaxations, the points of both curves, and the searches for lower electronic states (191 atoms): 234 s on one H100.", "DD-r²SCAN relaxation of the perfect supercell, and band edges in the primitive cell, in our DFT code (190 atoms): 14 s on one H200.", "HISS in our DFT code: both charges' relaxations, the points of both curves, and the searches for lower electronic states (191 atoms): 287 s on one H100.", "HISS relaxation of the perfect supercell, and band edges in the primitive cell, in our DFT code (190 atoms): 28 s on one H200.", "r²SCAN in our DFT code: both charges' relaxations, the points of both curves, and the searches for lower electronic states (191 atoms): 684 s on 32 vCPUs (Intel Xeon 6975P-C).", "r²SCAN relaxation of the perfect supercell, and band edges in the primitive cell, in our DFT code (190 atoms): 12 s on 32 vCPUs (AMD EPYC)."]}